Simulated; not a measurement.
{"formula": "Ca2SiO4", "space_group": "P2_1/c", "property": "doping limits", "method": {"name": "r²SCAN supercells of the charged native defects, at one k-point, corrected for their size, and set against HSE06's band edges", "program": "VASP 6.6.1, with our DFT code for the band edges and the permittivity, and pydefect 0.10.1 for the correction", "known_error": "Where two crystals' limits differed by 0.75 eV or more, the one with the lower value had reached the higher measured carrier density in 26 of 26 p-type pairs, mostly against three oxides, and 36 of 47 n-type ones, and in wide gaps the limits can be too hopeful by 0.7 eV or more."}, "notes": ["The limits are from vacancies of Ca, Si and O; the vacancy of a whole SiO₄ ion; interstitial Ca, Si and O; the antisites O on Ca, O on Si, Ca on O, Si on O and Si on Ca. Of the sites of O, only three were calculated. Net charges are in brackets, with any spin. With its electrons paired, each is taken at its usual charges, or, if it has none, at growing charges of both signs, up to one that is too great for it, and beyond 4 only as far as its ions' full charges lead. Unpaired electrons are tried where one of those states has a level for them. A listed state needn't be the defect's stable one anywhere in the gap, and at a high charge may include carriers that the host traps beside it. No molecular ion was calculated as an interstitial. The supercell has 112 atoms, and its images lie 11.5 Å apart. There, at one mean-value k-point, away from Γ, VASP relaxed 112 defect structures with PBEsol, and then, with r²SCAN, each defect's best at each charge that it held. A relaxation stops, often at its first step in the second functional, once it is predicted to gain under 4 meV more in the first or 8 meV in the second, and that gain is counted. One that runs out of steps may have up to 50 meV left. The size correction (after Kumagai and Oba) uses a static permittivity of 11.0 to 13.6 by axis.", "A limit is the Fermi level at which the first of these native defects costs nothing, and says nothing of whether a dopant dissolves or is shallow.", "The remaining notes are on the crystal's structure and ground state.", "A real form can lie above another if it is made at high pressure or temperature. DFT can also misrank two forms, as r²SCAN puts rutile above anatase, and hcp Co above bcc.", "The gap in r²SCAN is typically 20 to 30% too narrow, by our tests."], "caution": "Some of these results are doubtful; see the notes after them.", "structure": {"cell": {"a": 5.505, "b": 6.738, "c": 10.387, "beta": 117.03}, "sites": [["Ca", "4e", 0.017, 0.0023, 0.2985], ["Ca", "4e", 0.2952, 0.6562, 0.5688], ["Si", "4e", 0.3494, 0.2184, 0.5817], ["O", "4e", 0.1499, 0.1679, 0.1375], ["O", "4e", 0.2752, 0.1704, 0.9271], ["O", "4e", 0.2755, 0.5138, 0.0583], ["O", "4e", 0.3287, 0.7501, 0.3066]], "relaxed_in": "r²SCAN", "starting_structure": "a measured one from the Crystallography Open Database"}, "values": {"host_band_gap_eV": 6.64, "p_type_limit_above_valence_band_eV": 1.07, "n_type_limit_below_conduction_band_eV": 1.36, "growth_for_these_limits": "the best for each doping", "are_only_lower_bounds": true}, "ground_state": {"method": "r²SCAN", "program": "our DFT code", "energy_above_hull_meV_per_atom": 14, "magnetic_order": "none"}, "notes_on_the_results": {"notes": ["Aligned by the mean electrostatic potential, HSE06's valence-band top lies 0.80 eV below r²SCAN's, and its conduction-band bottom 0.20 eV above r²SCAN's, whose gap is 5.64 eV with the supercell's settings. The chemical potentials are bounded by the crystal's competing phases, calculated in our DFT code with r²SCAN at 0 K, and by O₂ at 1000 K and 1 bar, with free energies from CODATA and the NIST-JANAF tables. Any lower form of its own formula is ignored.", "p-type limit: 1.07 eV, counted from the valence-band top into the gap. With the Fermi level there, the O vacancy (2+) costs nothing. This is in the growth that favours p-type doping most, with chemical potentials, counted from the elements at 0 K, of −5.34 eV for Ca, −8.12 eV for Si and −1.10 eV for O, in equilibrium with O₂ gas at 1000 K and 1 bar and solid CaO from the Materials Project.", "In that growth, with the Fermi level at the valence-band top, the formation energies, in the order in which the donors would pin it, are −2.14 eV for the O vacancy (2+), −3.91 eV for the SiO₄ vacancy (4+), −1.61 eV for Ca on O (4+), −0.83 eV for the SiO₄ vacancy (3+, spin 1/2), −0.02 eV for Si on O (6+), 0.05 eV for interstitial Ca (2+), 0.48 eV for Si on Ca (2+), 1.12 eV for interstitial Si (4+), 1.61 eV for Si on O (5+, spin 1/2), 1.82 eV for Ca on O (3+, spin 1/2), 2.61 eV for Si on O (4+), 5.53 eV for interstitial Si (3+, spin 1/2), 6.75 eV for Si on O (3+, spin 1/2), 2.26 eV for the O vacancy (+, spin 1/2), 4.87 eV for Ca on O (2+), 9.18 eV for Si on O (2+), 4.67 eV for Si on Ca (+, spin 1/2), 5.46 eV for interstitial Ca (+, spin 1/2), 9.82 eV for Ca on O (+, spin 1/2) and 13.39 eV for Si on O (+, spin 1/2). For O on Si (2+) there is only a rough estimate from PBEsol, by which it would pin the Fermi level later. Around the O vacancy (2+), its nearest Si (at first 1.64 Å away) moves about 0.85 Å outwards.", "n-type limit: 1.36 eV, counted from the conduction-band bottom into the gap. With the Fermi level there, the Ca vacancy (2−) costs nothing. This is in the growth that favours n-type doping most, with chemical potentials, counted from the elements at 0 K, of −1.28 eV for Ca, 0.00 eV for Si and −5.16 eV for O, in equilibrium with elemental Si and solid CaO from the Materials Project.", "In that growth, with the Fermi level at the conduction-band bottom, the formation energies, in the order in which the acceptors would pin it, are −2.72 eV for the Ca vacancy (2−), −2.86 eV for the Si vacancy (4−), −1.61 eV for O on Ca (4−), −0.60 eV for interstitial O (2−), 0.54 eV for the Si vacancy (3−, spin 1/2), 0.91 eV for Si on O (4−), 1.10 eV for O on Ca (3−, spin 1/2), 1.14 eV for Si on O (2−), 1.72 eV for Si on O (3−, spin 1/2), 2.61 eV for O on Si (4−), 7.02 eV for Ca on O (4−), 5.87 eV for O on Si (3−, spin 1/2), 4.40 eV for O on Ca (2−), 6.74 eV for Ca on O (3−, spin 1/2), 2.39 eV for the Ca vacancy (−, spin 1/2), 2.84 eV for Si on O (−, spin 1/2), 2.98 eV for interstitial O (−, spin 1/2), 6.83 eV for Ca on O (2−), 9.86 eV for O on Si (2−), 7.21 eV for Ca on O (−, spin 1/2), 9.52 eV for O on Ca (−, spin 1/2) and 13.39 eV for O on Si (−, spin 1/2). Where a defect costs more at a greater charge, by these energies it never takes that charge with the Fermi level in the gap. For O on Si (6−) there is only a rough estimate from PBEsol, by which it would pin the Fermi level later. Around the Ca vacancy (2−), its 6 nearest O (at first 2.23 to 2.62 Å away) move by 0.1 to 0.3 Å outwards.", "HSE06 often falls short in a gap this wide. DD-RSH-CAM, a hybrid whose exact exchange follows the crystal's screening in r²SCAN, puts the band edges 8.6 eV apart, by our DFT code and without spin–orbit coupling. In oxides that is often 0.5 eV or more too wide. With its edges in place of HSE06's, the same defects would give a p-type limit of 2.46 eV and an n-type limit of 1.89 eV. In our tests on four oxides and nitrides, published n-type limits lay within about 0.2 eV of DD-RSH-CAM's, and three p-type ones between the two hybrids'.", "The O vacancy (3+), O on Ca (2+), O on Ca (+), O on Si (4+) and O on Si (3+) are left out, since each doesn't hold that charge here, and takes electrons from the valence band or from distant atoms. Ca on O (5−) is left out, since it doesn't hold that charge here, and gives electrons to the conduction band or to distant atoms. Whether a defect holds a charge was tested only in PBEsol or r²SCAN, so a state that is left out might be held with the Fermi level between r²SCAN's band edge and HSE06's. One of the runs for each of O on Si (2+), O on Ca (4−) and O on Si (2−) gave no usable energy, so a cheaper form may have been missed.", "A self-trapped hole in the perfect crystal, which isn't counted here, costs nothing with the Fermi level 1.17 eV above the valence-band top, so by this method it pins the Fermi level there first.", "The remaining notes are on the crystal's structure and ground state.", "The crystal lies 14 meV per atom above another structure of this formula, a measured one (COD 9014595) in space group Pnma."]}, "run_times": {"this_property": ["Our DFT code, r²SCAN single point (28 atoms, 30 k-points): 12 s on 4 vCPUs (AMD EPYC).", "Our DFT code, HSE06 single point (28 atoms, 18 k-points): 55 s on 16 vCPUs (AMD EPYC).", "Our DFT code, r²SCAN single point with band energies (28 atoms, 72 k-points, bands at 4 k-points): 8 s on 16 vCPUs (AMD EPYC).", "Our DFT code, r²SCAN DFPT Γ-point phonons, permittivity and Born charges with their ground state (28 atoms, 30 k-points, further k-points of its own for the field's response): 61 s on 16 vCPUs (AMD EPYC).", "pydefect, finite-size charge corrections, 151 runs: 2 to 4 s each on 4 vCPUs (AMD EPYC), summing to 6.0 min.", "Our DFT code, r²SCAN DFPT permittivity and Born charges with their ground state (28 atoms, 30 k-points, further k-points of its own for the field's response): 10 s on 16 vCPUs (AMD EPYC).", "Our DFT code, RPA@r²SCAN dielectric matrix at one q-point with its ground state (28 atoms, 2 k-points, 1,432 empty bands, 150 eV screening cutoff): 42 s on 16 vCPUs (AMD EPYC).", "Our DFT code, DD-RSH-CAM single point (28 atoms, 18 k-points): 80 s on 16 vCPUs (AMD EPYC).", "Its runs, timed or not, include those on the perfect crystal, and any on an element, but not those behind its hull of competing phases."]}}